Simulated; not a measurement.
{"formula": "CeEuTe4", "space_group": "P4mm", "property": "relaxed structure and formation energy", "method": {"name": "r²SCAN+rVV10", "program": "dft", "known_error": "On compounds with a large volume per atom in our tests, it missed measured formation enthalpies by 0.06 eV per atom and volumes by 1.7% on average. Its competing phases and elements may have used any of our builds. Put on one zero, their energies agreed within 0.13 meV per atom in nine of ten, but about one magnetic run in fifty ended in another state."}, "notes": ["A learned potential took the relaxation's first steps, and DFT finished it. No distortion of lower symmetry was looked for, except any that an order of spins or orbitals brings, so the crystal may be unstable against one.", "The values with spin–orbit coupling rest on a further run, with no atom moved and the spins started along c. All the others leave it out.", "The hull is built from a list of measured and predicted phases of these elements, in the same method. Most of those were relaxed by a learned potential and then loosely by DFT, which in a few left the potential's cell as it was.", "A label such as Te1 counts that element's sites, in the structure's order.", "Our list of phases has no other structure of this formula, so none was compared.", "r²SCAN leaves the 4f electron of trivalent Ce at the Fermi level, which can make an insulator a metal. A partly filled 4f shell has several states in r²SCAN, and a calculation can end in one that is up to 0.1 eV per atom above the lowest. r²SCAN puts Eu's filled 4f levels too high, which narrows the gap of a compound of divalent Eu or closes it, and its volume can be 5% too small.", "r²SCAN+rVV10 can give a metal moments that are too large, or that the real one lacks, and can choose the wrong order.", "The moment on Ce is the spin alone, without the orbital moment, which opposes the spin and is usually larger."], "caution": "Some of these results are doubtful; see the notes after them.", "values": {"formation_energy_eV_per_atom": -1.45, "energy_above_hull_meV_per_atom": 0, "cohesive_energy_eV_per_atom": 4.24, "band_gap_eV": 0.0, "states_at_fermi_level_per_eV_per_atom": null, "unenhanced_sommerfeld_coefficient_mJ_per_K2_per_mol_of_atoms": null, "density_g_per_cm3": 7.18, "volume_Å3_per_atom": 30.95, "magnetic_order": "ferromagnetic", "kind_of_order_is_decided_in_this_method": false, "net_moment_μB_per_formula_unit": 7.58, "formation_energy_with_spin_orbit_eV_per_atom": -1.452, "band_gap_with_spin_orbit_eV": 0.0, "states_at_fermi_level_with_spin_orbit_per_eV_per_atom": null, "dimensions_of_bonding": 3, "is_polar": true, "nearest_neighbours_Å": {"Te–Te": 3.15, "Ce–Te": 3.25, "Eu–Te": 3.25}, "neighbours": {"Ce": "9 Te (5 at 3.25 and 4 at 3.41 Å)", "Eu": "9 Te (4 at 3.25, 1 at 3.27 and 4 at 3.51 Å)", "Te1": "4 Eu at 3.25 Å and 1 Ce at 3.25 Å", "Te2": "4 Ce at 3.25 Å and 1 Eu at 3.27 Å", "Te3": "4 Te at 3.15 Å, 2 Ce at 3.41 Å and 2 Eu at 3.51 Å"}, "lowest_mixture_of_other_formulas": [{"formula": "CeTe3", "space_group": "Cmcm", "share_of_atoms": 0.667, "formation_energy_eV_per_atom": -1.173, "structure_is_from": "the Materials Project"}, {"formula": "EuTe", "space_group": "Fm-3m", "share_of_atoms": 0.333, "formation_energy_eV_per_atom": -1.973, "structure_is_from": "the Materials Project"}], "energy_above_that_mixture_meV_per_atom": -10}, "structure": {"cell": {"a": 4.46, "c": 9.335}, "sites": [["Ce", "1a", 0, 0, 0], ["Eu", "1b", 0.5, 0.5, 0.4333], ["Te", "1a", 0, 0, 0.3486], ["Te", "1b", 0.5, 0.5, 0.0826], ["Te", "2c", 0.5, 0, 0.7231]], "relaxed_in": "r²SCAN+rVV10", "before_relaxation": {"source": "a guess, made by putting other elements into another crystal's structure, and relaxing or resizing it with learned potentials", "space_group": "P4mm", "cell": {"a": 4.477, "c": 9.351}, "sites": [["Ce", "1a", 0, 0, 0], ["Eu", "1b", 0.5, 0.5, 0.4321], ["Te", "1a", 0, 0, 0.3493], ["Te", "1b", 0.5, 0.5, 0.0825], ["Te", "2c", 0.5, 0, 0.7247]]}}, "notes_on_the_results": {"notes": ["Through its 9 Te, Ce shares faces with 4 Ce, edges with 8 Eu, and corners with 4 Ce. Through its 9 Te, Eu shares faces with 4 Eu, edges with 8 Ce, and corners with 4 Eu.", "The formation energy is relative to fcc Ce, distorted bcc Eu (antiferromagnetic in r²SCAN+rVV10) and trigonal Te.", "The relaxed crystal is itself among the listed phases, one built by analogy with a form of LaCeTe₄.", "The magnetic order is undecided, since the states that were compared may fill their orbitals differently.", "Two rougher runs on one structure, from the same starting spins, ended 37 meV per atom apart, probably in different states of the electrons, so the differences between the crystal's magnetic orders are in doubt.", "No value is given for the states at the Fermi level or the Sommerfeld coefficient, since the states vary too steeply with energy there for an average to describe them."]}, "run_times": {"relaxation_and_ground_state": ["The learned potential PET-OMat, first guess at the structure, which DFT may not use (6 atoms): 13 s on 4 vCPUs (AMD EPYC).", "r²SCAN+rVV10 single point, 2 runs (spin-polarised): 20 s (6 atoms, 75 k-points) and 36 s (12 atoms, 98 k-points, light settings) on 4 vCPUs (Intel Xeon).", "r²SCAN+rVV10 relaxation, 4 runs (6 atoms, spin-polarised): from 80 s (196 k-points, 2 steps) to 7.0 min (486 k-points, 4 steps) on 16 vCPUs (Intel Xeon), summing to 14 min.", "r²SCAN+rVV10 single point, 11 runs (spin-polarised): from 76 s (6 atoms, 64 k-points, light settings) to 22 min (6 atoms, 512 k-points) on 4 vCPUs (Intel Xeon), summing to 71 min.", "r²SCAN+rVV10 single point, 4 runs (12 atoms, spin-polarised): from 71 s (96 k-points, light settings) to 11 min (256 k-points) on 16 vCPUs (Intel Xeon), summing to 23 min.", "r²SCAN+rVV10 single point with band energies (6 atoms, 486 k-points, bands at 126 k-points, spin-polarised): 89 s on 16 vCPUs (Intel Xeon).", "r²SCAN+rVV10 single point with density of states (6 atoms, 147 k-points, 1,176-point k-mesh for the density of states, spin-polarised): 2.9 min on 16 vCPUs (Intel Xeon).", "r²SCAN+rVV10+SOC single point with density of states (6 atoms, 147 k-points, 1,176-point k-mesh for the density of states): 44 s on 16 vCPUs (Intel Xeon).", "Together these used 16 vCPU-hours."]}}